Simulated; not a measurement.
{"subject": "cubic BN with O on 1.56% of the N sites (1.3×10²¹ cm⁻³)", "series": ["Dopants on 1.56% of the N sites of cubic BN (1.3×10²¹ cm⁻³)", "O on N in cubic BN"], "host": {"name": "cubic BN", "space_group": "F-43m", "conventional_vectors_ang": {"a": [3.61, 0.0, 0.0], "b": [0.0, 3.61, 0.0], "c": [0.0, 0.0, 3.61]}, "about": "Its lattice was relaxed beforehand in our DFT code, with r²SCAN.", "conduction_edge_at": "X", "valence_edge_at": "Γ"}, "cell": {"about": "One neutral dopant in a periodic cell with the undoped lattice, so the dopants form an ordered array, all of them substitutional, with no pairs, clusters or compensating defects. It doesn't show whether so much can be dissolved, or how much of it would be active in a real sample. In particular, one neutral dopant can't form a negative DX centre by taking another's electron.", "formula": "B64N63O", "nearest_dopants_apart_ang": 10.2, "vectors_ang": [[0.0, 7.219, 7.219], [7.219, 0.0, 7.219], [7.219, 7.219, 0.0]]}, "structure": {"method": "r²SCAN in VASP 6.6.1 (our patched build), on a k-mesh of 3×3×3, through Γ, with our own optimiser. PBEsol first relaxed 6 starts with no symmetry in a cell of 64 atoms: the dopant on its site, with its neighbours moved out or in, with a bond broken in either of two ways, and shaken. r²SCAN then relaxed the lowest few there, each with the symmetry that it nearly had, and the best once more with no symmetry and a bond stretched. The lowest, and up to three others that might be lower at this concentration, were then relaxed in this cell. A form with less symmetry is taken only if it's lower by about 0.03 eV. In r²SCAN, a dopant whose valence differs from the replaced atom's began with a moment, and unless one is given lost it, or was lower without it. A hybrid's own relaxation, which wasn't run, might trap a carrier that this leaves free.", "site": "N site, beside 4 B", "point_group": "-43m", "keeps_the_site's_symmetry": true, "dopant's_move_ang": 0.0, "bonds_ang": ["B 1.659", "B 1.659", "B 1.659", "B 1.659"], "the_replaced_atom's_bonds_ang": ["B 1.563", "B 1.563", "B 1.563", "B 1.563"], "atoms_near_the_dopant_ang": ["O 0.000 0.000 0.000", "B -0.958 0.958 0.958", "B -0.958 -0.958 -0.958", "B 0.958 0.958 -0.958", "B 0.958 -0.958 0.958", "N 1.802 1.801 -0.003", "N -1.802 -1.802 -0.003", "N 1.802 -0.003 1.801", "N 0.003 -1.802 1.801", "N -1.802 -0.003 -1.802", "N 0.003 1.801 -1.802", "N -0.003 1.801 1.801", "N -1.802 0.003 1.801", "N -1.802 1.801 0.003", "N -0.003 -1.802 -1.802", "N 1.802 0.003 -1.802", "N 1.802 -1.802 0.003", "B 0.903 2.711 0.903", "B -2.711 -0.903 0.903", "B 0.903 0.903 2.711", "B -0.903 -0.903 2.711", "B -2.711 0.903 -0.903", "B -0.903 2.711 -0.903", "B 0.903 -0.903 -2.711", "B 0.903 -2.711 -0.903", "B 2.711 -0.903 -0.903", "B 2.711 0.903 0.903", "B -0.903 -2.711 0.903", "B -0.903 0.903 -2.711", "N 0.000 0.000 3.610", "N 0.000 3.610 0.000", "N -3.610 0.000 0.000", "N 3.610 0.000 0.000", "N 0.000 -3.610 0.000", "N 0.000 0.000 -3.610", "B -0.908 2.711 2.711", "B -2.711 0.908 2.711", "B -2.711 2.711 0.908", "B -0.908 -2.711 -2.711", "B 2.711 0.908 -2.711", "B 2.711 -2.711 0.908", "B 2.711 2.711 -0.908", "B -2.711 -2.711 -0.908", "B 2.711 -0.908 2.711", "B 0.908 -2.711 2.711", "B -2.711 -0.908 -2.711", "B 0.908 2.711 -2.711"]}, "lattice_strain": {"method": "r²SCAN in VASP 6.6.1 (our patched build): the doped cell's stress, less the undoped cell's and corrected for the plane waves' cutoff and the forces left on its atoms, over the host's stiffness. This is the strain that would free the cell, to first order, averaged over the dopant's orientations. It includes the free carriers' own effect. The bands below are at the undoped lattice, and the gap's further change is the undoped host's under this strain, in r²SCAN.", "known_error": "Against measured lattices, for 17 dopants in Si, Ge, diamond, GaAs, GaSb and two oxides, the median error in the strain over the dopants' density was 0.25 Å³, or 9%, with every sign right, which passed our check. In those oxides, Nb's in SrTiO₃ was 1% too large, and Sn's in In₂O₃ 37% too small. It has no layered host.", "mean_linear_strain_percent": 0.049, "linear_strain_over_the_dopants'_density_ang3": 0.37, "gap's_further_change_eV": -0.002}, "bands": {"method": "Each method is a self-consistent run in VASP 6.6.1 (our patched build) on the structure above, with a Gaussian smearing of 0.08 eV and no spin–orbit coupling. Our own script unfolds its orbitals by projecting them on the host's Bloch states. A doped cell's band edge is where most of the weight of the host's edge state has gone, so the dopant's own states may lie in the gap beyond it. Where the dopant splits degenerate states, an edge or valley is the mean of those that fold onto one k-point of the cell. Changes are from the same cell with no dopant, and an edge's own shift is against the mean potential at the cores of the host's atoms beyond the dopant's neighbours. A share on an atom is that of the weight within all the atoms' spheres. Carriers count as free where over half of their orbital (or 35%, if that gives a whole number of them) lies on the host's few states nearest the edge, or nearly all on its nearest dozen, and the edge itself holds some. Two filled orbitals that share one such state evenly count as one. The plane waves reach 430 eV, with the PAW files B_GW, N_GW and O_GW. The undoped host's Fermi surface for that many carriers comes from fine k-meshes of its primitive cell, in the same method, at 0 K, and gives the rigid bands' values. The unfolded band's shift and slope at 2 pairs of k-points then give the values with the dopant, and those with the same carriers in a uniform background in its place. Those points lie away from the array's Bragg planes, on HSE06's surface for the nearest of 0.5, 1, 2 or 3 carriers in the cell. An ordered array also slows an orbital just by mixing in the host's states that it folds nearby, as a random alloy wouldn't. So the slope is divided by that which the same mixture of up to 14 of the nearest would have in the rigid bands. The Fermi level and the edges keep the array's repulsion between those states, except among nearly level ones, whose mean is taken. The optical mass is ne²/ε₀ωp², with ωp unscreened, so a measured plasma edge lies lower by about √ε∞. It has no enhancement by phonons. None of these functionals has the carriers' dynamical screening, which narrows a real doped crystal's gap, and only the hybrid has part of their exchange. The array folds host states near the conduction edge onto each other, and the dopant's self-consistent potential mixes them. The scattering potential is the root-mean-square matrix element between those that first become nearly level, about 0.00 eV from the edge and 1.74 Å⁻¹ apart, times the cell's volume. Where a second band is nearly level at the same wavevector, the mean includes the element with it too, which may be zero by symmetry. In the Born approximation the rate of scattering between them goes as its square. It isn't a mobility, and says nothing of scattering between other states. It's left out where the dopant mixes them strongly with further levels.", "known_error": "The masses missed our check against measured plasma energies: for 10 pairs of host and dopant, HSE06's median error was 32%, and the meta-GGAs' 19 to 34%. In HSE06, Mo in In₂O₃ got no mass, and counts as a miss. P in Ge was within 1%, Sn in In₂O₃ about 10% too light, C in GaAs 45% too heavy, and Nb in SrTiO₃ 65% too light. Two labs' masses for Al in ZnO themselves differ by a factor of 1.8. The rise of the absorption edge, or of the Fermi level over the valence edge, missed our check: for 10 donors in oxides and GaN, HSE06's was always above the measured one, by a median of 0.24 eV, or 82%, and the meta-GGAs' by 0.23 to 0.29 eV. It had the right order in 39 of the 41 pairs of one lab's samples that differ by over 0.05 eV. The gap's narrowing by carriers missed our check: for Si in β-Ga₂O₃ and Zn in GaAs, HSE06 gave only about 12% of that inferred from measurements, and the meta-GGAs about 5%. In our tests on F in ZnO and Al in Si, a cutoff of 620 eV with finer grids moved the meta-GGAs' change of gap, Fermi level and mass by at most 1%. For Al in 54 atoms of Si, a finer k-mesh moved HSE06's by 3%, 1% and under 1%. The array's shape matters. For 147 dopants in two shapes of cell, scaled to one concentration, r²SCAN's change of gap differed by a median of 0.012 eV (28% of it), and for one in ten by over 0.04 eV, or more than its own size. Between two shapes of cell, for 120 donors and acceptors in r²SCAN, the dopant's effect on the Fermi level differed by a median of 0.006 eV (2% of its depth), and for one in ten by over 0.04 eV (9%). Its effect on the mass differed by under 4% of the mass for nine in ten.", "HSE06, a screened hybrid": {"k_mesh": "2×2×2, through Γ", "spin": "It was run without spin.", "outcome": "Each dopant gives 1 free electron to the host's conduction band, or 1.3×10²¹ cm⁻³.", "undoped_gap_eV": 5.786, "gap_change_eV": -0.1, "conduction_edge": {"shift_eV": -0.153, "weight_kept_percent": 97, "on_the_dopant_percent": 2.0, "split_between": [{"shift_eV": -0.494, "weight_percent": 30}, {"shift_eV": 0.003, "weight_percent": 67}]}, "valence_edge": {"shift_eV": -0.053, "weight_kept_percent": 98, "on_the_dopant_percent": 0.6}, "free_electrons": {"undoped_in_a_uniform_background": {"gap_change_eV": -0.063, "optical_mass_in_electron_masses": 0.4, "unscreened_plasma_energy_eV": 2.14}, "undoped_with_rigid_bands": {"optical_mass_in_electron_masses": 0.407, "unscreened_plasma_energy_eV": 2.12, "states_at_the_fermi_level_per_eV_cm3": 4.2e+21}}, "band_at_the_fermi_surface": {"slope_over_the_undoped_band's": 0.99, "at_each_pair_of_k_points": [0.99, 0.99], "with_only_the_seven_nearest_put_down_to_the_array": 0.95, "with_the_array's_own_slowing": 0.92, "weight_kept_percent": 63, "on_the_dopant_percent": 6.8, "mostly_in_its_shell": "s", "on_the_replaced_atom_when_undoped_percent": 0.6}, "scattering_potential_for_electrons_eV_ang3": 120.0, "notes": ["It's given no Fermi level with the dopant, for the reason in another method's note.", "The mass with the dopant is rough, and may change much with the cell, since the band keeps only 63% of its weight at the sampled k-points."]}, "r²SCAN, a meta-GGA": {"k_mesh": "6×6×6, through Γ", "spin": "It was run without spin.", "outcome": "Each dopant gives 1 free electron to the host's conduction band, or 1.3×10²¹ cm⁻³.", "undoped_gap_eV": 4.991, "gap_change_eV": -0.044, "conduction_edge": {"shift_eV": -0.097, "weight_kept_percent": 97, "on_the_dopant_percent": 2.0, "split_between": [{"shift_eV": -0.407, "weight_percent": 30}, {"shift_eV": 0.044, "weight_percent": 67}]}, "valence_edge": {"shift_eV": -0.053, "weight_kept_percent": 98, "on_the_dopant_percent": 0.6}, "free_electrons": {"undoped_in_a_uniform_background": {"gap_change_eV": -0.011, "optical_mass_in_electron_masses": 0.416, "unscreened_plasma_energy_eV": 2.1}, "undoped_with_rigid_bands": {"optical_mass_in_electron_masses": 0.417, "unscreened_plasma_energy_eV": 2.1, "states_at_the_fermi_level_per_eV_cm3": 4.4e+21}, "rigid_bands'_change_with_spin_orbit_coupling": {"fermi_level's_depth_eV": 0.0, "optical_mass_percent": 0}}, "band_at_the_fermi_surface": {"slope_over_the_undoped_band's": 0.97, "at_each_pair_of_k_points": [0.97, 0.97], "with_only_the_seven_nearest_put_down_to_the_array": 0.94, "with_the_array's_own_slowing": 0.91, "weight_kept_percent": 66, "on_the_dopant_percent": 6.4, "mostly_in_its_shell": "s", "on_the_replaced_atom_when_undoped_percent": 0.6}, "scattering_potential_for_electrons_eV_ang3": 110.0, "notes": ["The dopant's effect on the Fermi level's depth is uncertain. Against the uniform background it's -0.16 eV by the sampled k-points, but -0.08 eV by the two cells' own k-meshes, of a depth of 0.32 eV.", "The mass with the dopant is rough, and may change much with the cell, since the band keeps only 66% of its weight at the sampled k-points."]}, "TASK, a meta-GGA made for band gaps": {"k_mesh": "6×6×6, through Γ", "spin": "It was run without spin.", "outcome": "Each dopant gives 1 free electron to the host's conduction band, or 1.3×10²¹ cm⁻³.", "undoped_gap_eV": 5.445, "gap_change_eV": -0.052, "conduction_edge": {"shift_eV": -0.108, "weight_kept_percent": 98, "on_the_dopant_percent": 1.8, "split_between": [{"shift_eV": -0.418, "weight_percent": 31}, {"shift_eV": 0.036, "weight_percent": 67}]}, "valence_edge": {"shift_eV": -0.056, "weight_kept_percent": 98, "on_the_dopant_percent": 0.6}, "free_electrons": {"undoped_in_a_uniform_background": {"gap_change_eV": -0.031, "optical_mass_in_electron_masses": 0.395, "unscreened_plasma_energy_eV": 2.15}, "undoped_with_rigid_bands": {"optical_mass_in_electron_masses": 0.396, "unscreened_plasma_energy_eV": 2.15, "states_at_the_fermi_level_per_eV_cm3": 4.1e+21}}, "band_at_the_fermi_surface": {"slope_over_the_undoped_band's": 0.98, "at_each_pair_of_k_points": [0.98, 0.98], "with_only_the_seven_nearest_put_down_to_the_array": 0.96, "with_the_array's_own_slowing": 0.94, "weight_kept_percent": 70, "on_the_dopant_percent": 5.5, "mostly_in_its_shell": "s", "on_the_replaced_atom_when_undoped_percent": 0.6}, "scattering_potential_for_electrons_eV_ang3": 110.0, "notes": ["The dopant's effect on the Fermi level's depth is uncertain. Against the uniform background it's -0.14 eV by the sampled k-points, but -0.05 eV by the two cells' own k-meshes, of a depth of 0.37 eV.", "The mass with the dopant is rough, and may change much with the cell, since the band keeps only 70% of its weight at the sampled k-points."]}, "LAK, a meta-GGA made for gaps and bonding": {"k_mesh": "6×6×6, through Γ", "spin": "It was run without spin.", "outcome": "Each dopant gives 1 free electron to the host's conduction band, or 1.3×10²¹ cm⁻³.", "undoped_gap_eV": 5.527, "gap_change_eV": -0.058, "conduction_edge": {"shift_eV": -0.111, "weight_kept_percent": 97, "on_the_dopant_percent": 2.0, "split_between": [{"shift_eV": -0.452, "weight_percent": 30}, {"shift_eV": 0.042, "weight_percent": 67}]}, "valence_edge": {"shift_eV": -0.053, "weight_kept_percent": 98, "on_the_dopant_percent": 0.6}, "free_electrons": {"undoped_in_a_uniform_background": {"gap_change_eV": -0.022, "optical_mass_in_electron_masses": 0.424, "unscreened_plasma_energy_eV": 2.08}, "undoped_with_rigid_bands": {"optical_mass_in_electron_masses": 0.425, "unscreened_plasma_energy_eV": 2.08, "states_at_the_fermi_level_per_eV_cm3": 4.5e+21}}, "band_at_the_fermi_surface": {"slope_over_the_undoped_band's": 0.97, "at_each_pair_of_k_points": [0.98, 0.97], "with_only_the_seven_nearest_put_down_to_the_array": 0.93, "with_the_array's_own_slowing": 0.9, "weight_kept_percent": 61, "on_the_dopant_percent": 7.0, "mostly_in_its_shell": "s", "on_the_replaced_atom_when_undoped_percent": 0.6}, "scattering_potential_for_electrons_eV_ang3": 120.0, "notes": ["It's given no Fermi level with the dopant, since the sampled k-points put it 0.28 eV into the band, but the cell's own k-mesh 0.38 eV.", "The mass with the dopant is rough, and may change much with the cell, since the band keeps only 61% of its weight at the sampled k-points."]}}, "run_times": ["PBEsol relaxation of a doped cell in VASP, 6 runs (64 atoms): 121 to 256 s each on 8 vCPUs (AMD EPYC, Intel Xeon).", "r²SCAN relaxation of a doped cell in VASP (64 atoms): 177 s on 8 vCPUs (AMD EPYC).", "r²SCAN relaxation of a doped cell in VASP (64 atoms): 1,395 s on 32 vCPUs (AMD EPYC).", "r²SCAN relaxation of a doped cell in VASP (128 atoms): 471 s on 16 vCPUs (AMD EPYC).", "r²SCAN bands of the doped cell in VASP (128 atoms): 660 s on 32 vCPUs (AMD EPYC).", "r²SCAN stress of the doped cell in VASP (128 atoms): 686 s on 32 vCPUs (AMD EPYC).", "r²SCAN stress of the undoped cell in VASP (128 atoms): 703 s on 32 vCPUs (AMD EPYC).", "r²SCAN bands of the undoped cell in VASP (128 atoms): 679 s on 32 vCPUs (AMD EPYC).", "r²SCAN bands of the undoped cell with carriers in a uniform background in VASP (128 atoms): 748 s on 32 vCPUs (AMD EPYC).", "TASK bands of the doped cell in VASP (128 atoms): 736 s on 32 vCPUs (AMD EPYC).", "TASK bands of the undoped cell in VASP (128 atoms): 832 s on 32 vCPUs (AMD EPYC).", "TASK bands of the undoped cell with carriers in a uniform background in VASP (128 atoms): 602 s on 32 vCPUs (Intel Xeon).", "LAK bands of the doped cell in VASP (128 atoms): 686 s on 32 vCPUs (Intel Xeon).", "LAK bands of the undoped cell in VASP (128 atoms): 751 s on 32 vCPUs (AMD EPYC).", "LAK bands of the undoped cell with carriers in a uniform background in VASP (128 atoms): 1,234 s on 32 vCPUs (AMD EPYC).", "HSE06 bands of the doped cell in VASP (128 atoms): 2,022 s on 32 vCPUs (AMD EPYC).", "HSE06 bands of the undoped cell in VASP (128 atoms): 2,325 s on 32 vCPUs (Intel Xeon).", "HSE06 bands of the undoped cell with carriers in a uniform background in VASP (128 atoms): 2,812 s on 32 vCPUs (Intel Xeon)."]}